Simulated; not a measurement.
{"formula": "Sc5Ir4Ag", "space_group": "P4/mmm", "property": "plasma frequency and Fermi velocity", "method": {"name": "r²SCAN", "program": "The DFT code and BoltzTraP2 26.3.1", "known_error": "In our tests on 28 metals, its plasma frequencies missed the measured ones by 13% in the median and were mostly too high, most of all in the magnets Fe and FeSn, at 1.7 and 2.6 times the measured."}, "notes": ["BoltzTraP2 interpolated the bands from 1984 irreducible k-points. The sums over the Fermi surface are at 300 K, without spin–orbit coupling. The plasma frequency is Drude's, unscreened. All electrons are taken to have one mean free path λ, which isn't calculated. Correlations that make electrons heavier are left out."], "values": {"plasma_frequency_eV": 3.65, "rms_fermi_velocity_1e5_m_per_s": 5.8, "resistivity_times_mean_free_path_1e-16_ohm_m2": 23.5, "lowest_plasma_frequency_eV": 3.49, "highest_plasma_frequency_eV": 3.73, "resistivity_times_mean_free_path_along_best_axis_1e-16_ohm_m2": 22.8, "resistivity_times_mean_free_path_along_worst_axis_1e-16_ohm_m2": 24.9}, "structure": {"cell": {"a": 3.179, "c": 17.065}, "sites": [["Sc", "1a", 0, 0, 0], ["Sc", "2g", 0, 0, 0.1916], ["Sc", "2g", 0, 0, 0.3843], ["Ir", "2h", 0.5, 0.5, 0.0963], ["Ir", "2h", 0.5, 0.5, 0.2906], ["Ag", "1d", 0.5, 0.5, 0.5]], "relaxed_in": "r²SCAN", "starting_structure": "a calculated one from the Open Quantum Materials Database"}, "ground_state": {"method": "r²SCAN", "program": "dft", "energy_above_hull_meV_per_atom": 0, "magnetic_order": "none"}, "notes_on_the_results": {"notes": ["The plasma frequency is 3.73 eV in the ab plane and 3.49 along c, with a root mean square of 3.65. On their own k-mesh, these sums have 0.26 states per eV and atom at the Fermi level.", "The resistivity times λ is 22.8 × 10⁻¹⁶ Ω m² in the ab plane and 24.9 along c, with a harmonic mean of 23.5."]}, "run_times": {"this_property": ["r²SCAN single point with band energies (10 atoms, 288 k-points, bands at 63 k-points): 17 s on 4 vCPUs (AMD EPYC).", "r²SCAN single point with band energies, 9 runs (10 atoms, 288 k-points): from 11 s (bands at 144 k-points) to 31 s (bands at 992 k-points) on 16 vCPUs (AMD EPYC), summing to 3.1 min.", "BoltzTraP2, band interpolation and Boltzmann transport, 5 runs (10 atoms, 10 bands): from 8 s (330 irreducible k-points) to 35 s (1,984 irreducible k-points) on 4 vCPUs (AMD EPYC), summing to 74 s.", "Together these used 56 vCPU-minutes."]}}